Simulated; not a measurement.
{"reaction": "Zr(NMe2)3(NEt2) → Zr(NMe2)2(NEt2) + NMe2", "what": "Loss of NMe2 from (diethylamido)tris(dimethylamido)zirconium as a radical, in the gas", "ligands": {"NMe2": "dimethylamido", "NEt2": "diethylamido"}, "about": "Each species is calculated as one uncharged molecule in vacuum, in its lowest form found, whatever its form in a real solid, liquid or vapour. Molecules are chosen to fill series, and some have never been made.", "series": ["Loss of NMe2 from M(NMe2)3(NEt2) as a radical, in the gas", "Loss of X from Zr(NEt2)X3 as a radical, in the gas", "Loss of NMe2 from Zr(NMe2)3Z as a radical, in the gas"], "method": {"program": "The DFT code, in Gaussian basis sets, with all electrons and scalar relativity (X2C).", "structures": "Shapes, conformers and spins were searched with the learned potential OrbMol-v2. The lowest few of each spin were then relaxed in PBE0-D3(BJ), which also gave the harmonic vibrations. That used x2c-TZVPPall on C and H, and the energies' basis on other atoms.", "energies": "Single points on those structures, each with a search for lower electronic states, in x2c-TZVPPall (quadruple zeta from K on) with added diffuse functions, and with no counterpoise correction. Open shells are unrestricted, and so is a singlet where that lowers it. Each species has the spin that is lowest in ωB97M-V, which is the main method. ωB97M(2) is a double hybrid. Its second-order term can fail badly for a partly filled d shell, above all in the first row.", "thermal_terms": "An ideal gas at 1 bar, of rigid rotors with PBE0-D3(BJ)'s unscaled harmonic vibrations. The entropy of modes under about 100 cm⁻¹ is damped by Grimme's formula. Only one conformer counts, so entropies and free energies of floppy molecules are rough. All the methods share these terms, and the spin–orbit shift.", "charges_and_bond_orders": "Intrinsic charges and spin populations come from the DFT code's own form of intrinsic atomic orbitals, and bond orders are Wiberg–Mayer indices in similar orbitals.", "spin_orbit_coupling": "Its shift is that of self-consistent two-component PBE0, in a triple-zeta basis with spin–orbit core potentials on heavy atoms. A light degenerate radical has its first-order lowering instead, and a free F, Cl or Br atom has its hydride's shift plus that lowering (an atom's from the DFT code's built-in PBE atom)."}, "check_against_measurements": "This reaction counts as unchecked, as the check had too few cases like it. On 30 measured transition metals' bond enthalpies (nearly all to F, Cl or methyl, and none of them to Zr or Hf), ωB97M-V is off by a mean of 18 kJ/mol (4.8%), and passes the marks that were set beforehand.", "check_of_the_search": "Of 139 random reactions that were searched again, with 2.5 times the effort and other random starts, 0 of 263 species and 2 of 32 saddles came out over 4 kJ/mol lower. The largest fall in a barrier was 41 kJ/mol (13%). The reaction enthalpies moved by a mean of 0.1 kJ/mol (0.04%). That leaves out 1 whose repeat hadn't ended.", "products_less_reactants": {"enthalpy_at_298_K_kJ_per_mol": {"ωB97M-V": 373.2, "PBE0-D3(BJ)": 356.3, "r²SCAN-D4": 344.8, "ωB97M(2)": 375.3}, "agreement": "The 4 values agree on its sign. They span 30 kJ/mol, or 8% of ωB97M-V's.", "no_value": {"CCSD(T)": "A run failed, or lacked memory."}, "its_parts_kJ_per_mol": {"ωB97M-V electronic energy": 382.5, "spin–orbit shift": 0.0, "PBE0-D3(BJ) zero-point energy": -10.3, "heating to 298 K": 1.1}, "PBE0-D3(BJ)_entropy_at_298_K_J_per_mol_K": 193, "ωB97M-V_Gibbs_energy_at_1_bar_kJ_per_mol": {"298 K": 316, "500 K": 275, "700 K": 235}, "D3(BJ)_dispersion's_part_of_PBE0's_value_kJ_per_mol": 25.0}, "the_broken_bond_in_PBE0-D3(BJ)": {"ligand": "NMe2", "distances_Å": {"Zr–N": 2.058}, "bond_order": 0.92, "relaxed_force_constant_N_per_m": 265, "ligand's_intrinsic_charge_e": -0.36, "ligand's_Bader_charge_e": -0.6, "electronic_energy_to_part_the_unrelaxed_fragments_kJ_per_mol": 385, "their_relaxation_afterwards_kJ_per_mol": {"the rest": -18, "the ligand": -1}}, "ceilings_on_the_rate": {"method": "A rough ceiling, as no path was searched: the equilibrium constant, times the rate at which the two products would rejoin if every collision of hard spheres 5 Å across did so, and at most kT/h. A barrier to rejoining, a change of spin or the need to line up makes the real rate lower, perhaps by powers of ten. It's the forward rate alone, in the high-pressure limit, so a small molecule at a reactor's pressure can be far slower, and a surface far faster. The rates aren't checked against measurements, and an error of 10 kJ/mol changes one 8-fold at 300 °C. The methods share their entropies, whose error can be tenfold too, and isn't in the spread.", "200 °C": {"log10_of_the_rate_per_s": {"ωB97M-V": -21.2, "PBE0-D3(BJ)": -19.3, "r²SCAN-D4": -18.0, "ωB97M(2)": -21.4}, "spread_across_methods_in_powers_of_ten": 3.4, "in_ωB97M-V": {"set_by": "the products' parting", "ΔH_kJ_per_mol": 371, "log10_of_the_prefactor_of_exp(−ΔH/RT)_per_s": 19.8}}, "300 °C": {"log10_of_the_rate_per_s": {"ωB97M-V": -14.0, "PBE0-D3(BJ)": -12.5, "r²SCAN-D4": -11.4, "ωB97M(2)": -14.2}, "spread_across_methods_in_powers_of_ten": 2.8, "in_ωB97M-V": {"set_by": "the products' parting", "ΔH_kJ_per_mol": 370, "log10_of_the_prefactor_of_exp(−ΔH/RT)_per_s": 19.7}}, "400 °C": {"log10_of_the_rate_per_s": {"ωB97M-V": -9.0, "PBE0-D3(BJ)": -7.7, "r²SCAN-D4": -6.8, "ωB97M(2)": -9.1}, "spread_across_methods_in_powers_of_ten": 2.4, "in_ωB97M-V": {"set_by": "the products' parting", "ΔH_kJ_per_mol": 369, "log10_of_the_prefactor_of_exp(−ΔH/RT)_per_s": 19.7}}}, "species": [{"species": "Zr(NMe2)3(NEt2)", "name": "(diethylamido)tris(dimethylamido)zirconium", "formula": "C10H28N4Zr", "spin": "singlet", "starts_relaxed": {"by the learned potential": 48, "by DFT, until clearly higher": 2}, "in_PBE0-D3(BJ)": {"bonds_to_the_centre": [{"ligand": "NMe2", "count": 3, "distances_Å": {"Zr–N": 2.058}, "bond_order": 0.92, "relaxed_force_constant_N_per_m": 265, "ligand's_intrinsic_charge_e": -0.36}, {"ligand": "NEt2", "count": 1, "distances_Å": {"Zr–N": 2.051}, "bond_order": 0.94, "relaxed_force_constant_N_per_m": 272, "ligand's_intrinsic_charge_e": -0.33}], "angles_degrees": {"N–Zr–N": [107, 109, 110, 111]}, "centre's_charge_e": {"intrinsic": 1.37, "Bader": 2.39}, "dipole_moment_D": 0.3, "highest_filled_level_eV": -5.62, "orbital_gap_eV": 5.35, "zero_point_energy_kJ_per_mol": 1001.7, "entropy_at_298_K_J_per_mol_K": 673, "strongest_harmonic_infrared_bands_[cm⁻¹,km/mol]": [[984, 365], [1286, 149], [2957, 572], [2962, 336], [2992, 218]], "atoms_Å": "Zr 0.000 0.000 0.000; C -1.055 -1.334 2.521; N -0.850 -1.513 1.107; C -1.321 -2.791 0.648; H -2.117 -1.420 2.801; H -0.716 -0.344 2.845; H -0.503 -2.078 3.115; H -0.809 -3.624 1.153; H -1.156 -2.903 -0.426; H -2.400 -2.921 0.829; C 0.539 -1.493 -2.505; N -0.215 -0.370 -2.004; C -0.942 0.312 -3.039; H -0.109 -2.264 -2.947; H 1.265 -1.193 -3.275; H 1.109 -1.973 -1.700; H -1.668 -0.349 -3.534; H -1.492 1.161 -2.627; H -0.273 0.698 -3.822; C 2.951 0.605 -0.461; N 1.998 0.051 0.466; C 2.629 -0.445 1.659; H 3.711 -0.133 -0.760; H 3.486 1.467 -0.034; H 2.454 0.950 -1.374; H 1.890 -0.874 2.340; H 3.162 0.351 2.201; H 3.366 -1.231 1.436; C 0.946 3.308 0.985; C -0.551 3.078 0.979; N -0.908 1.778 0.473; C -2.324 1.622 0.202; C -3.232 1.682 1.423; H 1.353 3.238 -0.026; H 1.455 2.563 1.599; H 1.180 4.298 1.380; H -0.936 3.229 1.998; H -1.032 3.853 0.360; H -2.653 2.374 -0.533; H -2.488 0.648 -0.292; H -4.271 1.507 1.138; H -2.943 0.923 2.152; H -3.180 2.657 1.908"}}, {"species": "Zr(NMe2)2(NEt2)", "name": "(diethylamido)bis(dimethylamido)zirconium", "formula": "C8H22N3Zr", "spin": "doublet", "⟨S²⟩_in_ωB97M-V": 0.752, "starts_relaxed": {"by the learned potential": 40, "by DFT, until clearly higher": 2}, "in_PBE0-D3(BJ)": {"bonds_to_the_centre": [{"ligand": "NMe2", "count": 2, "distances_Å": {"Zr–N": 2.037}, "bond_order": 1.02, "relaxed_force_constant_N_per_m": 279, "ligand's_intrinsic_charge_e": -0.31}, {"ligand": "NEt2", "count": 1, "distances_Å": {"Zr–N": 2.04}, "bond_order": 0.99, "relaxed_force_constant_N_per_m": 278, "ligand's_intrinsic_charge_e": -0.32}], "angles_degrees": {"N–Zr–N": [117, 119, 121]}, "centre's_charge_e": {"intrinsic": 0.97, "Bader": 1.83}, "centre's_intrinsic_spin_population": 1.05, "dipole_moment_D": 0.41, "highest_filled_level_eV": -3.87, "orbital_gap_eV": 3.02, "zero_point_energy_kJ_per_mol": 788.6, "entropy_at_298_K_J_per_mol_K": 588, "strongest_harmonic_infrared_bands_[cm⁻¹,km/mol]": [[980, 183], [1290, 104], [2962, 390], [2970, 285], [3005, 154]], "atoms_Å": "Zr 0.000 0.000 0.000; C 1.543 -0.729 -2.430; N 0.341 -1.062 -1.705; C -0.420 -2.091 -2.360; H 1.326 -0.336 -3.434; H 2.200 -1.602 -2.550; H 2.127 0.031 -1.898; H 0.150 -3.027 -2.449; H -0.712 -1.791 -3.376; H -1.337 -2.308 -1.808; C 1.620 2.676 -0.667; N 0.907 1.816 0.237; C 0.815 2.381 1.562; H 1.140 3.662 -0.750; H 2.657 2.846 -0.341; H 1.651 2.248 -1.671; H 0.286 1.704 2.244; H 1.808 2.555 2.000; H 0.277 3.341 1.569; C -1.524 -2.599 2.503; C -1.678 -1.970 1.125; N -1.635 -0.522 1.104; C -2.727 0.113 1.794; C -2.854 1.581 1.440; H -2.348 -2.316 3.160; H -0.590 -2.274 2.965; H -1.515 -3.688 2.430; H -2.609 -2.333 0.659; H -0.859 -2.358 0.492; H -3.666 -0.401 1.532; H -2.626 0.013 2.885; H -3.703 2.030 1.957; H -1.961 2.140 1.724; H -3.000 1.706 0.365"}}, {"species": "NMe2", "name": "dimethylaminyl radical", "formula": "C2H6N", "smiles": "C[N]C", "spin": "doublet", "⟨S²⟩_in_ωB97M-V": 0.754}], "run_times": ["search over shapes, conformers and spins, with the learned potential OrbMol-v2, 3 runs (9 to 43 atoms): 11 to 673 s each on 4 vCPUs (AMD EPYC).", "PBE0-D3(BJ) relaxations and vibrations, in the DFT code, 2 runs (34 to 43 atoms): 1,379 to 1,402 s each on 16 vCPUs (AMD EPYC, Intel Xeon).", "single points in four functionals, with PBE0's charges and bond orders, in the DFT code, 2 runs (34 to 43 atoms): 383 to 417 s each on 16 vCPUs (AMD EPYC).", "PBE0-D3(BJ) relaxations and vibrations, in the DFT code (9 atoms): 16 s on 4 vCPUs (AMD EPYC).", "single points in four functionals, with PBE0's charges and bond orders, in the DFT code (9 atoms): 31 s on 4 vCPUs (AMD EPYC).", "PBE0 single points without and with spin–orbit coupling, in the DFT code, 2 runs (34 to 43 atoms): 51 to 245 s each on 16 vCPUs (AMD EPYC).", "CCSD(T) in a triple-zeta basis, and MP2 in a quadruple-zeta one, in the DFT code (43 atoms): 186 s on one H200.", "CCSD(T), not tried on CPUs once it had given no value on a GPU: 2 s on 4 vCPUs (AMD EPYC).", "PBE0 single points without and with spin–orbit coupling, in the DFT code (9 atoms): 23 s on 4 vCPUs (AMD EPYC).", "CCSD(T) in a triple-zeta basis, and MP2 in a quadruple-zeta one, in the DFT code (9 atoms): 28 s on 8 vCPUs (AMD EPYC).", "PBE0-D3(BJ) single points of the two unrelaxed fragments, in the DFT code (34 atoms): 30 s on 16 vCPUs (AMD EPYC)."]}